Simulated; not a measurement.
{"formula": "PdAu5Ga4", "space_group": "C2/m", "property": "relaxed structure and formation energy", "method": {"name": "r²SCAN", "program": "dft", "known_error": "On alloys and other crystals with few anions or none in our tests, it missed measured formation enthalpies by 0.05 eV per atom and volumes by 1.5% on average. Its competing phases and elements may have used any of our builds. Put on one zero, their energies agreed within 0.13 meV per atom in nine of ten, but about one magnetic run in fifty ended in another state."}, "notes": ["A learned potential took the relaxation's first steps, and DFT finished it. No distortion of lower symmetry was looked for, except any that an order of spins or orbitals brings, so the crystal may be unstable against one.", "The values with spin–orbit coupling rest on a further run, with no atom moved. All the others leave it out.", "The hull is built from a list of measured and predicted phases of these elements, in the same method. Most of those were relaxed by a learned potential and then loosely by DFT, which in a few left the potential's cell as it was.", "In our tests the cohesive energies of 22 transition metals missed by 0.4 eV per atom on average, and a compound carries its elements' errors in proportion.", "The states at the Fermi level are averaged over about 0.1 eV.", "A label such as Au1 counts that element's sites, in the structure's order.", "The formation energy is relative to fcc Pd (ferromagnetic in r²SCAN, unlike the real metal; the moments lower that metal by about 10 meV per Pd atom), fcc Au and α-Ga.", "Our list of phases has no other structure of this formula, so none was compared."], "structure": {"cell": {"a": 18.424, "b": 3.572, "c": 5.586, "beta": 100.25}, "sites": [["Pd", "2a", 0, 0, 0], ["Au", "2c", 0, 0, 0.5], ["Au", "4i", 0.2953, 0, 0.8869], ["Au", "4i", 0.3142, 0, 0.3983], ["Ga", "4i", 0.1221, 0, 0.2935], ["Ga", "4i", 0.4258, 0, 0.1803]], "relaxed_in": "r²SCAN", "before_relaxation": {"source": "a calculated one from the Alexandria database", "space_group": "C2/m", "cell": {"a": 18.579, "b": 3.63, "c": 5.639, "beta": 99.81}, "sites": [["Pd", "2a", 0, 0, 0], ["Au", "2c", 0, 0, 0.5], ["Au", "4i", 0.2958, 0, 0.8896], ["Au", "4i", 0.3126, 0, 0.3993], ["Ga", "4i", 0.1224, 0, 0.2946], ["Ga", "4i", 0.4257, 0, 0.181]]}}, "values": {"formation_energy_eV_per_atom": -0.241, "energy_above_hull_meV_per_atom": 30, "cohesive_energy_eV_per_atom": 3.5, "band_gap_eV": 0.0, "states_at_fermi_level_per_eV_per_atom": 0.35, "unenhanced_sommerfeld_coefficient_mJ_per_K2_per_mol_of_atoms": 0.84, "density_g_per_cm3": 12.58, "volume_Å3_per_atom": 18.08, "magnetic_order": "none", "formation_energy_with_spin_orbit_eV_per_atom": -0.248, "band_gap_with_spin_orbit_eV": 0.0, "states_at_fermi_level_with_spin_orbit_per_eV_per_atom": 0.35, "dimensions_of_bonding": 3, "is_polar": false, "nearest_neighbours_Å": {"Pd–Ga": 2.54, "Au–Ga": 2.57}, "neighbours": {"Pd": "6 Ga (2 at 2.54 and 4 at 2.56 Å) and 2 Au at 2.79 Å", "Au1": "6 Ga (2 at 2.70 and 4 at 2.72 Å) and 2 Pd at 2.79 Å", "Au2": "3 Ga at 2.66 Å and 6 Au at 2.81 to 2.94 Å", "Au3": "3 Ga (1 at 2.57 and 2 at 2.61 Å) and 6 Au (4 at 2.81 to 2.94 and 2 at 3.32 Å)", "Ga1": "1 Pd at 2.54 Å, 5 Au (2 at 2.61, 2 at 2.66 and 1 at 2.70 Å) and 2 Ga at 3.18 Å", "Ga2": "2 Pd at 2.56 Å, 4 Au (1 at 2.57, 1 at 2.66 and 2 at 2.72 Å) and 2 Ga at 3.18 Å"}, "shortest_distances_of_other_pairs_Å": {"Pd–Pd": 3.57}, "lowest_mixture_of_other_formulas": [{"formula": "Au3Ga2", "space_group": "Pnma", "share_of_atoms": 0.75, "formation_energy_eV_per_atom": -0.187, "structure_is_from": "Alexandria"}, {"formula": "PdGa", "space_group": "P2_13", "share_of_atoms": 0.2, "formation_energy_eV_per_atom": -0.656, "structure_is_from": "the Materials Project"}, {"formula": "Au", "share_of_atoms": 0.05}], "energy_above_that_mixture_meV_per_atom": 30}, "notes_on_the_results": {"notes": ["The relaxed crystal is itself among the listed phases, one from Alexandria.", "No lower state came from starting with parallel spins."]}, "run_times": {"relaxation_and_ground_state": ["The learned potential PET-MAD, first guess at the structure, which DFT may not use (10 atoms): 11 s on 4 vCPUs (Intel Xeon).", "r²SCAN single point, 2 runs (10 atoms): 17 s (200 k-points, light settings) and 19 s (60 k-points, spin-polarised) on 4 vCPUs (AMD EPYC).", "r²SCAN single point, 3 runs (10 atoms): from 10 s (200 k-points, spin-polarised, light settings) to 16 s (560 k-points) on 16 vCPUs (AMD EPYC), summing to 36 s.", "r²SCAN relaxation, 2 runs (10 atoms, 5 steps): 13 s (225 k-points) and 27 s (560 k-points) on 16 vCPUs (AMD EPYC).", "r²SCAN single point with band energies (10 atoms, 288 k-points, bands at 341 k-points): 24 s on 16 vCPUs (AMD EPYC).", "r²SCAN single point with density of states (10 atoms, 120 k-points, 960-point k-mesh for the density of states): 19 s on 16 vCPUs (AMD EPYC).", "r²SCAN+SOC single point with density of states (10 atoms, 120 k-points, 960-point k-mesh for the density of states): 58 s on 16 vCPUs (AMD EPYC).", "Together these used 50 vCPU-minutes."]}}